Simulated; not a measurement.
{"formula": "Rb2KCdCl5", "space_group": "Immm", "property": "orbital make-up of the electronic states", "method": {"name": "r²SCAN+rVV10, with Löwdin's projections of the states", "program": "our DFT code", "known_error": "In our tests on 61 crystals, our DFT code and VASP agreed within 0.05 eV on a centre and 1 point on a share nine times in ten, but another choice of orbitals often changes a share by 10 to 60% of itself, and typically moves a centre by 0.1 eV, or by 0.3 for an early metal's d and 0.7 for a metal's p."}, "notes": ["Our DFT code projects the states on free atoms' orbitals, made orthogonal by Löwdin's method, and our own script averages over energy, so counts and shares are approximate.", "A shell's centre is the mean energy of the middle 80% of its filled states, over all its element's atoms, and its marks are the means around their 10% and 90% points. Its count includes its share of the bonds, so a formally empty shell has one too.", "In our tests against measurement (in arXiv:1505.05245 and arXiv:2007.11150), r²SCAN put the d states of Zn and Cd 1.6 to 3.2 eV too high.", "Energies are from the valence-band top, and states are counted down to −17 eV. A shell may have gaps between its marks, so its centre is a mean and needn't be a level. Weight in a distant band can pull a mark far out, and the centre too.", "The shares of the highest filled and the lowest empty state are means over any states that are degenerate with them. Those within 0.3 eV can differ, since a flatter band nearby can outweigh that state.", "These states are calculated without spin–orbit coupling, which would split Rb 4p.", "The remaining notes are on the crystal's structure and ground state.", "The gap of a halide in r²SCAN+rVV10 is typically 25 to 35% too narrow, by our tests."], "caution": "Some of these results are doubtful; see the notes after them.", "structure": {"cell": {"a": 5.044, "b": 7.334, "c": 15.412}, "sites": [["Rb", "4i", 0, 0, 0.294], ["K", "2b", 0, 0.5, 0.5], ["Cd", "2d", 0.5, 0, 0.5], ["Cl", "2c", 0.5, 0.5, 0], ["Cl", "8l", 0, 0.2474, 0.1219]], "relaxed_in": "r²SCAN+rVV10", "starting_structure": "a calculated one from the Alexandria database"}, "values": {"filled_shells": {"Rb 4p": {"electrons_per_atom": 6.0, "centre_eV": -8.84, "lower_mark_eV": -8.9, "upper_mark_eV": -8.8}, "K 3p": {"electrons_per_atom": 6.0, "centre_eV": -12.2, "lower_mark_eV": -12.3, "upper_mark_eV": -12.2}, "Cd 4d": {"electrons_per_atom": 10.0, "centre_eV": -6.53, "lower_mark_eV": -6.8, "upper_mark_eV": -5.9}, "Cl 3p": {"electrons_per_atom": 5.8, "centre_eV": -1.16, "lower_mark_eV": -2.6, "upper_mark_eV": -0.4}}, "shares_within_0.3_eV_of_the_valence_band_top_percent": {"Cl 3p": 94, "Cd 4d": 5, "the rest": 1}, "shares_within_0.3_eV_of_the_conduction_band_bottom_percent": {"Cl 3p": 12, "the rest": 88}, "shares_of_the_highest_filled_state_percent": {"Cl 3p": 96, "Cd 4d": 3, "the rest": 1}, "shares_of_the_lowest_empty_state_percent": {"Cl 3p": 9, "the rest": 91}}, "ground_state": {"method": "r²SCAN+rVV10", "program": "our DFT code", "energy_above_hull_meV_per_atom": 68, "magnetic_order": "none"}, "notes_on_the_results": {"notes": ["The highest energy at which Rb 4p holds most of the states is −8.69 eV, and the next band begins 1.45 eV above that. The highest energy at which K 3p holds most of the states is −12.14 eV, and the next band begins 3.20 eV above that.", "The rest of the states lies in shells that aren't named, such as most elements' outer s, or in no orbital, as between the atoms. At the conduction-band bottom it is so large that the named shells are a poor description. Most metals' empty p shells aren't projected on, so their neighbours' counts and shares take in part of that weight."]}, "run_times": {"this_property": ["Our DFT code, r²SCAN+rVV10 single point with density of states (9 atoms, 6×6×6 k-mesh, 12×12×12 k-mesh for the density of states): 33 s on 16 vCPUs (Intel Xeon)."]}}